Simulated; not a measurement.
{"material": "amorphous Zr₅₅Ti₂₅Hf₂₀ oxide", "nominal_atomic_percent": {"Hf": 6.67, "O": 66.67, "Ti": 8.33, "Zr": 18.33}, "how_its_cells_were_made": "The learned potential PET-MAD-S 1.6 cooled 6 melts of about 100 atoms (starting temperature 3600 to 4100 K) at 80 to 90 K/ps, with its pressure corrected to DFT's, to 45% of their starting temperature, and then to 300 K in a few ps. VASP, in r²SCAN+rVV10 without spin, then relaxed each glass's atoms and volume at 0 K. Springs kept the hot anions from pairing. So fast a quench leaves more disorder than a real glass has, and the composition may really crystallise or unmix.", "cell": "Number 4 of 6. One cell's values scatter about the glass's.", "atoms_in_the_cell": {"Hf": 7, "O": 66, "Ti": 8, "Zr": 18}, "structure": {"method": "A learned potential's quench, last relaxed in r²SCAN+rVV10 by our DFT code.", "cubic_cell_side_angstrom": 10.608, "positions_angstrom": {"Hf": [[2.53, 2.39, 3.85], [5.01, 0.56, 10.17], [3.0, 7.65, 2.6], [5.68, 9.88, 2.57], [8.68, 0.74, 1.93], [0.49, 7.43, 5.39], [8.97, 6.27, 0.44]], "O": [[5.43, 9.28, 0.55], [5.78, 2.52, 10.39], [6.76, 4.13, 8.6], [5.44, 5.64, 4.48], [5.67, 4.76, 1.21], [2.33, 1.88, 1.84], [6.39, 8.35, 6.52], [10.51, 0.3, 1.27], [7.53, 0.14, 5.91], [8.06, 2.65, 1.32], [8.73, 5.43, 2.27], [4.16, 1.33, 8.22], [0.6, 3.23, 10.6], [6.96, 1.41, 8.13], [1.68, 8.53, 1.28], [7.35, 5.44, 6.18], [1.16, 3.55, 7.54], [7.67, 9.55, 2.06], [1.69, 0.41, 3.85], [6.86, 1.13, 3.18], [7.07, 7.6, 4.25], [3.69, 1.2, 5.44], [0.68, 5.18, 5.21], [4.42, 3.03, 3.27], [9.51, 4.59, 7.41], [5.68, 9.79, 8.77], [9.94, 9.22, 4.56], [3.36, 3.73, 5.38], [9.16, 3.9, 4.56], [9.41, 7.55, 6.69], [1.51, 9.21, 5.84], [0.99, 8.93, 9.13], [9.45, 6.64, 4.34], [5.1, 7.61, 2.54], [1.59, 4.03, 2.87], [1.29, 7.03, 3.52], [2.98, 0.02, 10.25], [6.01, 2.43, 5.8], [3.46, 3.52, 0.14], [9.42, 1.12, 3.8], [5.11, 6.25, 9.64], [7.41, 0.58, 0.12], [9.42, 1.88, 8.95], [5.33, 9.69, 4.59], [10.37, 6.52, 9.28], [9.29, 8.26, 0.04], [3.3, 6.52, 0.98], [6.83, 3.68, 3.7], [3.54, 7.77, 4.65], [1.6, 6.7, 6.95], [1.09, 2.42, 5.28], [4.94, 0.94, 1.59], [1.63, 0.79, 7.29], [8.28, 9.76, 8.79], [7.09, 7.08, 0.73], [9.39, 1.92, 6.28], [3.8, 4.23, 7.89], [3.44, 9.66, 2.73], [7.51, 7.09, 8.67], [0.39, 5.98, 1.09], [8.83, 4.58, 9.93], [2.06, 5.46, 9.36], [4.57, 6.65, 6.82], [9.88, 10.05, 7.03], [3.25, 7.8, 8.81], [4.01, 9.6, 6.88]], "Ti": [[5.12, 3.82, 4.82], [1.97, 3.51, 1.06], [8.67, 0.76, 7.72], [5.31, 7.46, 5.11], [3.0, 6.13, 7.79], [10.5, 3.78, 5.96], [5.35, 6.51, 0.99], [7.88, 5.41, 7.85]], "Zr": [[0.22, 4.46, 9.06], [2.55, 9.98, 8.29], [4.89, 4.24, 9.55], [2.82, 2.51, 7.02], [7.44, 9.12, 10.58], [7.83, 2.65, 9.84], [7.69, 5.59, 4.12], [8.23, 8.75, 5.46], [1.8, 10.56, 1.47], [0.04, 5.42, 3.12], [5.59, 0.47, 6.74], [5.44, 7.84, 8.24], [7.9, 2.13, 4.76], [3.2, 9.86, 4.89], [9.73, 8.43, 8.51], [0.17, 0.38, 5.4], [6.0, 2.71, 1.95], [1.59, 7.23, 10.32]]}}, "density": {"method": "The volume that VASP's r²SCAN+rVV10 gave after the learned potential's quench.", "known_error": "It was 4% from the measured density (root mean square) in 45 oxide glasses and dense films.", "g_per_cm3": 6.02}, "thermal_conductivity": {"method": "Calculated by the harmonic theory of Allen and Feldman, in r²SCAN+rVV10 without spin, by our plane-wave PAW DFT code. That relaxed the cell's atoms again at its volume, to 0.003 eV/Å, and found its force constants by perturbation theory, at 500 eV and Γ. They were interpolated to 4×4×4 wavevectors, with the long-ranged forces of the Born charges. A mode's diffusivity sums its couplings to the others by the heat flux, and we gave that sum's delta function a Gaussian's standard deviation of 1.2 meV, which is four spacings of the lower half of the modes. The modes have Bose–Einstein statistics, and the structure is frozen at every temperature. Anharmonicity, the long free paths of sound waves, any electrons' heat and a film's interfaces are left out.", "known_error": "It usually reads low, and it failed its check on films. For about 55 bulk oxide glasses at room temperature, it gave a median 0.8 of the measured value, and 0.65 to 1.1 for eight in ten. About a quarter of those were measured as diffusivities, which we multiplied by our own heat capacities. For 19 oxide and nitride films the median was 0.8 too, but that range was 0.5 to 1.6, and it predicted the changes between one laboratory's films no better than assuming none. In–Zn and In–Ga–Zn oxides read 0.45 to 0.75, and no oxide of Hf or Zr could be checked. Other temperatures are nearly unchecked, and the cold values can be much lower still, as Si₃N₄'s was at 100 K.", "at_300_k_w_per_m_k": 0.976, "along_x_y_and_z_at_300_k_w_per_m_k": [1.05, 0.953, 0.927], "by_temperature_w_per_m_k": {"100 K": 0.442, "150 K": 0.641, "200 K": 0.79, "250 K": 0.899, "300 K": 0.976, "400 K": 1.07, "500 K": 1.13, "600 K": 1.16}}, "dielectric_response": {"method": "Perturbation theory in r²SCAN+rVV10 by our DFT code, on a shifted 2×2×2 mesh, with the ions' part from the harmonic modes at Γ. One soft mode can dominate that part in a cell.", "known_error": "These weren't themselves checked against measurements. In 356 oxide cells both constants were a median 2% above those of a method in VASP, whose static constant erred by about 25% against measured oxides. That one was 1.6 to 1.8 times too high for five of nine films with much La or Zr, and only 0.4 to 0.6 of the four highest measured constants, those of Nb₂O₅, SrTa₂O₆, LaLuO₃ and a bismuth borate.", "electronic_dielectric_constant": 4.81, "static_dielectric_constant": 24.2, "mean_born_charges_e": {"Hf": 5.05, "O": -2.54, "Ti": 4.81, "Zr": 5.22}}, "run_times": ["r²SCAN+rVV10 relaxation, perturbation theory with a field and Allen–Feldman sums in our DFT code (99 atoms): 478 s on 16 vCPUs (AMD EPYC)."]}